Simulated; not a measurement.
{"formula": "Tl3YSb2S6", "space_group": "C2/m", "property": "spin–orbit splittings at the band edges", "method": {"name": "r²SCAN with spin–orbit coupling", "program": "dft", "known_error": "In our tests on 11 semiconductors with no atom heavier than tellurium, r²SCAN's split-off energies were typically 5% under the measured ones (in Carrier and Wei, arXiv:cond-mat/0403409), while its gaps are usually too narrow, and its spin splittings have had only one test against measurement (Sakano et al., arXiv:1205.3005)."}, "notes": ["The bands, and so the gap, were made self-consistent with spin–orbit coupling, with no atom moved.", "The crystal has an inversion, which with time reversal keeps every level twofold, so no band's spins are split.", "Coordinates of k are in the reciprocal axes of the conventional cell.", "The remaining notes are on the crystal's structure and ground state.", "Without spin–orbit coupling, a narrow gap in r²SCAN+rVV10 of a compound of Sb, Te, Hg or Tl can be too wide as well as too narrow.", "With spin–orbit coupling a gap in r²SCAN+rVV10 is usually too narrow, so it needn't be nearer the real one than the gap without."], "values": {"r²SCAN_gap_without_the_coupling_eV": 1.07, "r²SCAN_gap_with_the_coupling_eV": 0.93, "valence_top_at": "near k = (0, 0.67, 0)", "conduction_bottom_at": "zone-boundary point k = (0, 1, 0)", "valence_spin_splitting_meV": 0, "valence_spin_splitting_coefficient_α_eV_Å": 0, "conduction_spin_splitting_meV": 0, "conduction_spin_splitting_coefficient_α_eV_Å": 0}, "structure": {"cell": {"a": 6.939, "b": 12.02, "c": 7.719, "beta": 107.4}, "sites": [["Tl", "2a", 0, 0, 0], ["Tl", "4g", 0, 0.3343, 0], ["Y", "2d", 0, 0.5, 0.5], ["Sb", "4h", 0, 0.1665, 0.5], ["S", "4i", 0.2346, 0, 0.7018], ["S", "8j", 0.2337, 0.3339, 0.7035]], "relaxed_in": "r²SCAN+rVV10", "starting_structure": "a calculated one from the Alexandria database"}, "ground_state": {"method": "r²SCAN+rVV10", "program": "dft", "energy_above_hull_meV_per_atom": 26, "magnetic_order": "none"}, "notes_on_the_results": {"notes": ["Without the coupling, neither edge is a threefold level that lies clear of the other bands, so no split-off energy is given."]}, "run_times": {"this_property": ["r²SCAN single point, 2 runs (12 atoms): 14 s (40 k-points) and 21 s (135 k-points) on 4 vCPUs (Intel Xeon).", "r²SCAN single point with band energies, 2 runs (12 atoms, 40 k-points): 11 s (bands at 50 k-points) and 17 s (bands at 78 k-points) on 16 vCPUs (Intel Xeon).", "r²SCAN single point with band energies (12 atoms, 40 k-points, bands at 17 k-points): 19 s on 4 vCPUs (Intel Xeon).", "r²SCAN+SOC single point with band energies (12 atoms, 40 k-points, with a search for the band edges over many further k-points): 18 s on 16 vCPUs (Intel Xeon).", "Together these used 16 vCPU-minutes."]}}